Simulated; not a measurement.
{"formula": "Pu2SeF4", "space_group": "R-3m", "property": "effective masses", "method": {"name": "r²SCAN without spin–orbit coupling or phonons, as the bare bands' conductivity masses, averaged over each edge's carriers at 300 K", "program": "The DFT code and BoltzTraP2 26.3.1", "known_error": "We have no test on magnets or on bands as narrow as its electrons', whose masses depend strongly on the functional, and whose real carriers often hop as small polarons."}, "notes": ["A carrier's mass is the harmonic mean over directions.", "The distance to the next band is the least at one k-point, among the states within 0.1 eV of the edge.", "The masses are averaged over magnetic domains.", "A density-of-states mass is that of one band with both spins which would hold as many carriers.", "The moments are held in their order, which a real crystal may have lost at 300 K. Another order, even of nearly the same energy, can halve or double a heavy mass.", "In reality an actinide's 5f bands are much changed by spin–orbit coupling and by correlation, which are left out, so the figures for any edge that is made of them are only a rough guide.", "The remaining notes are on the crystal's structure and ground state.", "A partly filled 5f shell has several states in r²SCAN, and a calculation can end in one that is up to 0.1 eV per atom above the lowest, with another gap and another ranking of the magnetic orders.", "r²SCAN puts the filled 5f levels of plutonium too high and the empty ones too low, so the real gap may be much wider than r²SCAN's, as it was by 1.5 to 2 eV in our tests of three dioxides.", "The ground state's two gaps alone don't show whether spin–orbit coupling has inverted the bands.", "With spin–orbit coupling a gap in r²SCAN is usually too narrow, unless the bands are inverted, so it needn't be nearer the real one than the gap without.", "r²SCAN can choose the wrong magnetic order, or give one to a crystal that really has none."], "caution": "Some of these results are doubtful; see the notes after them.", "structure": {"cell": {"a": 4.124, "c": 22.682}, "sites": [["Pu", "6c", 0, 0, 0.2434], ["Se", "3a", 0, 0, 0], ["F", "6c", 0, 0, 0.1383], ["F", "6c", 0, 0, 0.4308]], "relaxed_in": "r²SCAN", "starting_structure": "a calculated one from the Alexandria database"}, "values": {"electron_mass_mₑ": 4.8, "electron_masses_by_direction_mₑ": {"in the ab plane": 5.9, "along c": 3.5}, "electron_density_of_states_mass_mₑ": 2.4, "effective_density_of_conduction_states_at_300_K_per_cm3": 9.6e+19, "conduction_bottom_at": "Γ", "distance_to_the_next_conduction_band_of_its_spin_eV": 0.21, "distance_to_the_conduction_bottom_of_the_other_spin_eV": 1.62, "hole_mass_mₑ": 2.1, "hole_masses_by_direction_mₑ": {"in the ab plane": 1.5, "along c": 16}, "hole_density_of_states_mass_mₑ": 2.3, "effective_density_of_valence_states_at_300_K_per_cm3": 8.5e+19, "valence_top_at": "Γ", "distance_to_the_next_valence_band_of_its_spin_eV": 0.0, "distance_to_the_valence_top_of_the_other_spin_eV": 1.32}, "ground_state": {"method": "r²SCAN", "program": "dft", "energy_above_hull_meV_per_atom": 5, "magnetic_order": "ferromagnetic", "kind_of_order_is_decided_in_this_method": false}, "notes_on_the_results": {"notes": ["The gap of these bands, 0.39 eV, is well under HSE06's, 2.30, so their edges may be other states than the real ones, or have other shapes.", "The remaining notes are on the crystal's structure and ground state.", "The ground state's moments on plutonium are the spins alone, without the orbital moments that spin–orbit coupling brings. The real moments on plutonium, and their order, may be quite different, or they may vanish.", "The magnetic order is undecided, since the lowest states are too close to rank with confidence.", "Its orbitals stay ordered only under a strain of 1.5%, more than they cause, so that was kept, and its energy is a little above its minimum.", "A distortion to a lower symmetry strains the crystal by up to 1.1%, which is averaged out in the structure that is given."]}, "run_times": {"this_property": ["r²SCAN single point with band energies, 5 runs (7 atoms, 324 k-points, spin-polarised): from 69 s (bands at 181 k-points) to 4.0 min (bands at 209 k-points) on 16 vCPUs, summing to 12 min.", "BoltzTraP2, band interpolation and Boltzmann transport (7 atoms, 7 bands, 507 irreducible k-points): 13 s on 4 vCPUs (Intel Xeon).", "Together these used 3.2 vCPU-hours."]}}